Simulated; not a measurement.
{"molecule": "SiH(NH2)", "what": "The cross section and rate for the ionisation of amidohydridosilicon by electrons, with its polarisability, in the gas", "formula": "H3NSi", "ligands": {"NH2": "amido"}, "about": "Each species is calculated as one molecule in vacuum, in its lowest form found. Molecules are chosen to fill series, and some have never been made.", "series": ["The ions of MH(NH2), in the gas", "The ions of Si(NH2)X, in the gas", "The ions of SiHX, in the gas", "The ions of SiHₙ(NH2), in the gas", "The ions of SiH₂₋ₙ(NH2)ₙ, in the gas", "The ions of SiH(NH2)ₙ, in the gas"], "method": {"structure": "The lowest form found of the neutral, a singlet, from starts that the learned potential OrbMol-v2 proposed. It was relaxed in ωB97X-D3(BJ), in PySCF.", "cross_section": "The binary-encounter-Bethe (BEB) model of Kim and Rudd (Phys. Rev. A 50, 3954), a formula with no fitted constant, on the binding and kinetic energies of Hartree–Fock orbitals from PySCF 2.15.1. Those are in def2-TZVP. The level with the largest share (96%) of the orbital that ωB97X-D3(BJ)'s ion lacks is moved to ωB97M-V's vertical ionisation energy, as is any that lies above that, and the others keep Hartree–Fock's energies, which are often too deep. The rates depend strongly on those levels, so they're rougher than the peak. It's the total over all the ions that a collision gives, but leaves out excitation followed by autoionisation. Orbitals of like energies are listed together. Atoms beyond Ne have that basis uncontracted, and SBKJC core potentials, after Huo and Kim (Chem. Phys. Lett. 319, 576). Ionisation from those cores is left out.", "on_G₀W₀'s_levels": "The same sum, on ωB97X-D3(BJ)'s orbitals in that basis, with their binding energies from PySCF's G₀W₀ (density-fitted, by analytic continuation), and with no level moved. Each estimates a band of the photoelectron spectrum, without spin–orbit coupling, though beyond about 20 eV a real band often breaks up into satellites. Levels that DFT puts deeper than 40 eV only keep DFT's energies, and are marked so. A level's make-up is Löwdin's, in the free atoms' orbitals.", "dipole_and_polarisability": "ωB97M-V without its VV10 term, in PySCF, with all electrons in x2c-TZVPPall and diffuse functions. The polarisability is the electronic part alone, from the dipole in small static fields."}, "checks_against_measurements": ["On 13 measured peak cross sections of main-group molecules (etchants, CO2 and halides of Si, Ga, Ge and Sn), BEB on Hartree–Fock's levels is off by a mean of 1.54 Å² (20.6%), and it misses the limits that were set beforehand (20% in values, 50% in their differences, and 85% of those with the right sign). Its mean signed error is -9.8%, and its largest is 3.71 Å². Its differences between related molecules are 38% off, and 10 of the 11 that are clearly not zero have the right sign. On those 13, BEB on G₀W₀'s levels is off by 22.7%, and misses the limits too. On 7 more (alcohols, oxides of nitrogen and C2H2), which are too few to judge, the two are off by 12.5% and 20.6%, or 16.1% and 19.5% with a rough value for SiMe4.", "The rates, and the cross sections away from the peak, aren't checked.", "On 240 measured photoelectron bands up to 20 eV, of 50 small closed-shell molecules with no metal (matched in order), G₀W₀ is off by a mean of 0.24 eV (1.6%) and at most 1.0 eV, which passes the limit of 3% that was set beforehand. On 58 measured first bands of closed shells, many with heavy atoms, G₀W₀ is off by a mean of 0.15 eV (1.3%) and at most 0.5 eV, which passes the limit of 3% that was set beforehand. Radicals' aren't checked.", "On 16 measured polarisabilities (of hydrides, halides, three metallocenes and OsO4), ωB97M-V is off by a mean of 0.31 Å³ (3.6%), which passes the limit of 6% that was set beforehand, as do its trends. It had no case like this one, so this counts as unchecked."], "vertical_ionisation_energy_eV": {"ωB97M-V": 8.84, "PBE0-D3(BJ)": 8.71, "r²SCAN-D4": 8.6, "B2GP-PLYP-D3(BJ)": 8.74, "CCSD(T)": 8.87}, "Hartree–Fock_orbitals_[binding_eV,kinetic_eV,electrons]": [[8.8, 13.4, 2, "moved to the ionisation energy"], [11.8, 36.4, 2], [13.7, 23.4, 2], [18.4, 34.9, 2], [18.9, 25.4, 2], [31.3, 48.8, 2], [423.4, 601.8, 2]], "BEB_cross_section_Å²": {"10 eV": 0.326, "12 eV": 0.889, "15 eV": 1.89, "20 eV": 3.35, "30 eV": 5.29, "50 eV": 6.53, "70 eV": 6.6, "100 eV": 6.19, "200 eV": 4.67, "500 eV": 2.64, "1000 eV": 1.58}, "its_peak": {"eV": 62, "Å²": 6.64}, "BEB_rate_coefficient_for_Maxwellian_electrons_m³_per_s": {"kT = 2 eV": {"value": 4.3e-16, "with_the_methods'_highest_and_lowest_ionisation_energies": [4.2e-16, 5e-16]}, "kT = 3 eV": {"value": 2.6e-15, "with_the_methods'_highest_and_lowest_ionisation_energies": [2.6e-15, 2.9e-15]}, "kT = 5 eV": {"value": 1.4e-14, "with_the_methods'_highest_and_lowest_ionisation_energies": [1.3e-14, 1.4e-14]}, "kT = 10 eV": {"value": 5.7e-14, "with_the_methods'_highest_and_lowest_ionisation_energies": [5.7e-14, 6e-14]}}, "on_G₀W₀'s_levels": {"G₀W₀_levels_[binding_eV,kinetic_eV,electrons,make-up]": [[8.9, 14.2, 2, "52% Si 3p, 29% Si 3s"], [11.1, 36.8, 2, "86% N 2p"], [13.1, 25.1, 2, "39% H 1s, 23% N 2p"], [17.3, 35.5, 2, "66% N 2p, 29% H 1s"], [17.5, 24.3, 2, "49% N 2p, 30% Si 3s"], [27.3, 49.5, 2, "62% N 2s, 26% H 1s"], [392.2, 601.4, 2, "100% N 1s", "DFT's"]], "BEB_cross_section_Å²": {"10 eV": 0.284, "12 eV": 0.892, "15 eV": 1.97, "20 eV": 3.57, "30 eV": 5.61, "50 eV": 6.93, "70 eV": 7.0, "100 eV": 6.55, "200 eV": 4.94, "500 eV": 2.79, "1000 eV": 1.67}, "its_peak": {"eV": 61, "Å²": 7.04}, "BEB_rate_coefficient_for_Maxwellian_electrons_m³_per_s": {"kT = 2 eV": 4.2e-16, "kT = 3 eV": 2.7e-15, "kT = 5 eV": 1.4e-14, "kT = 10 eV": 6e-14}, "agreement": "Its first level, at 8.94 eV, is 1% above ωB97M-V's vertical ionisation energy. Its peak is 6% above that on Hartree–Fock's levels, and its rate at kT = 3 eV is 2% above theirs."}, "in_ωB97M-V": {"dipole_moment_D": 1.87, "mean_polarisability_Å³": 6.49}, "atoms_in_ωB97X-D3(BJ)_Å": "Si 0.000 0.000 0.000; H -1.183 -0.122 -0.957; N -0.959 0.427 1.347; H -1.962 0.529 1.352; H -0.553 0.606 2.253", "run_times": ["ωB97X-D3(BJ) relaxations of a neutral species, with its vibrations, and its single points in four functionals and with spin–orbit coupling, and its ions at that structure, its Hartree–Fock orbitals and its dipole in small fields, in PySCF (5 atoms): 131 s on 4 vCPUs (AMD EPYC).", "a repeat of a neutral's Hartree–Fock orbitals, in PySCF (5 atoms): 9 s on 16 vCPUs (AMD EPYC).", "ωB97X-D3(BJ) single points of a neutral and its cation, with the neutral's Hartree–Fock orbitals and G0W0 levels, in PySCF (5 atoms): 16 s on 4 vCPUs (AMD EPYC)."]}